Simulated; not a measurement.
{"reaction": "CH2I2 → CHI2 + H", "what": "Loss of H from diiodomethane as a radical, in the gas", "about": "Each species is calculated as one uncharged molecule in vacuum, in its lowest form found, whatever its form in a real solid, liquid or vapour. Molecules are chosen to fill series, and some have never been made.", "series": ["Loss of H from MH2I2 as a radical, in the gas", "Loss of H from CH2Z2 as a radical, in the gas", "Loss of H from CHₙI₄₋ₙ as a radical, in the gas"], "method": {"program": "The DFT code, in Gaussian basis sets, with all electrons and scalar relativity (X2C).", "structures": "Shapes, conformers and spins were searched with the learned potential OrbMol-v2. The lowest few of each spin were then relaxed in PBE0-D3(BJ), which also gave the harmonic vibrations. That used x2c-TZVPPall on C and H, and the energies' basis on other atoms.", "energies": "Single points on those structures, each with a search for lower electronic states, in x2c-TZVPPall (quadruple zeta from K on) with added diffuse functions, and with no counterpoise correction. Open shells are unrestricted, and so is a singlet where that lowers it. Each species has the spin that is lowest in ωB97M-V, which is the main method. ωB97M(2) is a double hybrid.", "CCSD(T)": "On restricted Hartree–Fock orbitals, in x2c-TZVPPall, plus MP2's change on going to x2c-QZVPPall with added diffuse functions. Hf to Hg instead have cc-pwCVTZ-PP and cc-pwCVQZ-PP, with core potentials. The valence is correlated, with any shells just under it, and the rest is frozen. It isn't extrapolated to a complete basis.", "thermal_terms": "An ideal gas at 1 bar, of rigid rotors with PBE0-D3(BJ)'s unscaled harmonic vibrations. The entropy of modes under about 100 cm⁻¹ is damped by Grimme's formula. Only one conformer counts, so entropies and free energies of floppy molecules are rough. All the methods share these terms, and the spin–orbit shift.", "charges_and_bond_orders": "Intrinsic charges and spin populations come from the DFT code's own form of intrinsic atomic orbitals, and bond orders are Wiberg–Mayer indices in similar orbitals.", "spin_orbit_coupling": "Its shift is that of self-consistent two-component PBE0, in a triple-zeta basis with spin–orbit core potentials on heavy atoms. A light degenerate radical has its first-order lowering instead, and a free F, Cl or Br atom has its hydride's shift plus that lowering (an atom's from the DFT code's built-in PBE atom)."}, "check_against_measurements": "On 36 measured main-group bond enthalpies (nearly all to H, halogens or alkyls, and none of them to Ga or In), ωB97M-V is off by a mean of 10 kJ/mol (3.1%), and passes the marks that were set beforehand. Its changes between like molecules are 18% off, and 40 of the 40 clear ones have the right sign. The other methods' mean errors are PBE0-D3(BJ) 4.7% on 39, r²SCAN-D4 5.4% on 39, ωB97M(2) 3.3%, CCSD(T) 3.3% on 38. Cases that the two ωB97M functionals were probably fitted to don't count for those.", "check_of_the_search": "Of 139 random reactions that were searched again, with 2.5 times the effort and other random starts, 0 of 263 species and 2 of 32 saddles came out over 4 kJ/mol lower. The largest fall in a barrier was 41 kJ/mol (13%). The reaction enthalpies moved by a mean of 0.1 kJ/mol (0.04%). That leaves out 1 whose repeat hadn't ended.", "products_less_reactants": {"enthalpy_at_298_K_kJ_per_mol": {"ωB97M-V": 404.6, "PBE0-D3(BJ)": 387.3, "r²SCAN-D4": 380.6, "ωB97M(2)": 405.0, "CCSD(T)": 403.8}, "agreement": "The 5 values agree on its sign. They span 24 kJ/mol, or 6% of ωB97M-V's.", "its_parts_kJ_per_mol": {"ωB97M-V electronic energy": 433.4, "spin–orbit shift": 0.1, "PBE0-D3(BJ) zero-point energy": -35.9, "heating to 298 K": 7.0}, "PBE0-D3(BJ)_entropy_at_298_K_J_per_mol_K": 124, "ωB97M-V_Gibbs_energy_at_1_bar_kJ_per_mol": {"298 K": 368, "500 K": 341, "700 K": 314}, "D3(BJ)_dispersion's_part_of_PBE0's_value_kJ_per_mol": 1.7}, "the_broken_bond_in_PBE0-D3(BJ)": {"ligand": "H", "distances_Å": {"C–H": 1.083}, "bond_order": 0.93, "relaxed_force_constant_N_per_m": 557, "ligand's_intrinsic_charge_e": 0.23, "ligand's_Bader_charge_e": 0.09, "electronic_energy_to_part_the_unrelaxed_fragments_kJ_per_mol": 438, "their_relaxation_afterwards_kJ_per_mol": {"the rest": -22, "the ligand": 0}}, "ceilings_on_the_rate": {"method": "A rough ceiling, as no path was searched: the equilibrium constant, times the rate at which the two products would rejoin if every collision of hard spheres 5 Å across did so, and at most kT/h. A barrier to rejoining, a change of spin or the need to line up makes the real rate lower, perhaps by powers of ten. It's the forward rate alone, in the high-pressure limit, so a small molecule at a reactor's pressure can be far slower, and a surface far faster. The rates aren't checked against measurements, and an error of 10 kJ/mol changes one 8-fold at 300 °C. The methods share their entropies, whose error can be tenfold too, and isn't in the spread.", "200 °C": {"log10_of_the_rate_per_s": {"ωB97M-V": -27.5, "PBE0-D3(BJ)": -25.6, "r²SCAN-D4": -24.8, "ωB97M(2)": -27.5, "CCSD(T)": -27.4}, "spread_across_methods_in_powers_of_ten": 2.7, "in_ωB97M-V": {"set_by": "the products' parting", "ΔH_kJ_per_mol": 408, "log10_of_the_prefactor_of_exp(−ΔH/RT)_per_s": 17.5}}, "300 °C": {"log10_of_the_rate_per_s": {"ωB97M-V": -19.7, "PBE0-D3(BJ)": -18.1, "r²SCAN-D4": -17.5, "ωB97M(2)": -19.7, "CCSD(T)": -19.6}, "spread_across_methods_in_powers_of_ten": 2.2, "in_ωB97M-V": {"set_by": "the products' parting", "ΔH_kJ_per_mol": 409, "log10_of_the_prefactor_of_exp(−ΔH/RT)_per_s": 17.7}}, "400 °C": {"log10_of_the_rate_per_s": {"ωB97M-V": -14.1, "PBE0-D3(BJ)": -12.8, "r²SCAN-D4": -12.3, "ωB97M(2)": -14.2, "CCSD(T)": -14.1}, "spread_across_methods_in_powers_of_ten": 1.9, "in_ωB97M-V": {"set_by": "the products' parting", "ΔH_kJ_per_mol": 411, "log10_of_the_prefactor_of_exp(−ΔH/RT)_per_s": 17.7}}}, "species": [{"species": "CH2I2", "name": "diiodomethane", "formula": "CH2I2", "spin": "singlet", "starts_relaxed": {"by the learned potential": 16, "by DFT, until clearly higher": 3}, "in_PBE0-D3(BJ)": {"bonds_to_the_centre": [{"ligand": "H", "count": 2, "distances_Å": {"C–H": 1.083}, "bond_order": 0.93, "relaxed_force_constant_N_per_m": 557, "ligand's_intrinsic_charge_e": 0.23}, {"ligand": "I", "count": 2, "distances_Å": {"C–I": 2.122}, "bond_order": 1.0, "relaxed_force_constant_N_per_m": 213, "ligand's_intrinsic_charge_e": 0.07}], "angles_degrees": {"H–C–H": [112], "H–C–I": [107, 108], "I–C–I": [115]}, "centre's_charge_e": {"intrinsic": -0.6, "Bader": -0.34}, "dipole_moment_D": 1.16, "highest_filled_level_eV": -7.37, "orbital_gap_eV": 5.45, "zero_point_energy_kJ_per_mol": 71.5, "entropy_at_298_K_J_per_mol_K": 309, "strongest_harmonic_infrared_bands_[cm⁻¹,km/mol]": [[606, 45], [727, 6], [1139, 87], [3237, 7]], "atoms_Å": "C 0.000 0.000 0.000; H 0.790 -0.582 -0.458; H 0.281 1.041 0.106; I -0.318 -0.778 1.949; I -1.681 -0.078 -1.293"}}, {"species": "CHI2", "name": "hydridodiiodocarbon", "formula": "CHI2", "spin": "doublet", "⟨S²⟩_in_ωB97M-V": 0.757, "starts_relaxed": {"by the learned potential": 16, "by DFT, until clearly higher": 3}, "in_PBE0-D3(BJ)": {"bonds_to_the_centre": [{"ligand": "H", "count": 1, "distances_Å": {"C–H": 1.08}, "bond_order": 0.92, "relaxed_force_constant_N_per_m": 567, "ligand's_intrinsic_charge_e": 0.22}, {"ligand": "I", "count": 2, "distances_Å": {"C–I": 2.037}, "bond_order": 1.17, "relaxed_force_constant_N_per_m": 253, "ligand's_intrinsic_charge_e": 0.2}], "angles_degrees": {"H–C–I": [117], "I–C–I": [123]}, "centre's_charge_e": {"intrinsic": -0.61, "Bader": -0.52}, "centre's_intrinsic_spin_population": 0.87, "dipole_moment_D": 0.46, "highest_filled_level_eV": -6.09, "orbital_gap_eV": 3.63, "zero_point_energy_kJ_per_mol": 35.6, "entropy_at_298_K_J_per_mol_K": 318, "strongest_harmonic_infrared_bands_[cm⁻¹,km/mol]": [[212, 26], [521, 1], [735, 65], [1121, 84], [3233, 3]], "atoms_Å": "C 0.000 0.000 0.000; H -0.851 0.108 0.656; I -0.258 0.514 -1.954; I 1.828 -0.218 0.872"}}, {"species": "H", "name": "hydrogen atom", "formula": "H", "smiles": "[H]", "spin": "doublet", "⟨S²⟩_in_ωB97M-V": 0.75}], "run_times": ["search over shapes, conformers and spins, with the learned potential OrbMol-v2, 2 runs (4 to 5 atoms): 14 to 23 s each on 4 vCPUs (AMD EPYC).", "PBE0-D3(BJ) relaxations and vibrations, in the DFT code, 3 runs (1 to 5 atoms): 4 to 303 s each on 4 vCPUs (AMD EPYC, Intel Xeon).", "single points in four functionals, with PBE0's charges and bond orders, in the DFT code, 3 runs (1 to 5 atoms): 7 to 80 s each on 4 vCPUs (AMD EPYC, Intel Xeon).", "PBE0 single points without and with spin–orbit coupling, in the DFT code, 3 runs (1 to 5 atoms): 3 to 26 s each on 4 vCPUs (AMD EPYC).", "CCSD(T) in a triple-zeta basis, and MP2 in a quadruple-zeta one, in the DFT code, 2 runs (4 to 5 atoms): 28 to 70 s each on 8 vCPUs (AMD EPYC).", "CCSD(T) in a triple-zeta basis, and MP2 in a quadruple-zeta one, in the DFT code (1 atoms): 2 s on 4 vCPUs (AMD EPYC).", "PBE0-D3(BJ) single points of the two unrelaxed fragments, in the DFT code (4 atoms): 7 s on 4 vCPUs (AMD EPYC)."]}